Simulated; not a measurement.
{"material": "Cmcm TiSi₂(010) on Fd-3m TiW(100) [bcc (100)]", "family": "joints between two conductors", "design": {"substrate": "TiW", "film": "TiSi2 Cmcm", "fit": 1}, "method": "One abrupt interface between two stoichiometric slabs in vacuum, at 0 K, with the film strained to the substrate. Indices are on the axes of each space group's standard setting. Each crystal was relaxed beforehand in r²SCAN+rVV10 in VASP. The learned potential PET-MAD ranked its faces and endings, and with D3 chose the arrangement, and but for magnetic metals and some other magnets set the film's thinning and inner displacements and each slab's far face, which DFT holds as they are. r²SCAN+rVV10 in our DFT code (PAW, 480 eV, dipole correction) relaxed up to 6 Å on each side of the interface, and the same atoms of each slab alone, for up to three pairs of endings. The values are those of the pair with the highest work of separation less the cost of its two cuts, which is the potential's less what the bare slabs gain in DFT. That pair's bare film is then compared, by its shape, with a table, made once beforehand, of the substrates that this library's calculations relaxed for the same cut of its face. Here the most like of them lies clearly above the lowest in a cell that tiles this one, of those with no more paired anions. So the film is also started from that lowest slab, strained to fit, and relaxed and run in the same way as the search's. It ends 0.30 J/m² lower, so the work of separation, the film's bare levels and the contact potential are that film's.", "check_against_measurements": {"summary": "The works were compared with published values for 30 pairs. The 6 pairs of solid elements, whose values rest on estimated surface energies, were 0.27 J/m² off (root mean square), but the 24 of a metal on a carbide, nitride or boride, mostly measured as liquid drops and then raised by 28% (the median by which the solid metals' calculated surface energies exceed their liquids' measured surface tensions), were 1.3 J/m² too high on average, and their differences hardly beat predicting none (1.15 against 1.26 J/m²). The work functions of 41 faces, nearly all of elements, were 0.31 eV off, and 0.11 eV too low on average. Works between other compounds, and the distance, are unchecked. About a fifth of the library was added after this comparison: most of its magnets, ordered alloys and semimetals, every crystal of over 24 atoms, and those with Pr, Nd or a noble gas.", "properties": {"work of separation": {"bar": "missed, with an error in a change of 1.18 J/m², against a bar of 0.45 and 1.44 for predicting no change", "least_change_taken_as_resolved": "1.45 J/m²"}, "contact potential": {"bar": "missed, with an error in a change of 0.41 eV, against a bar of 0.30 and 0.82 for predicting no change", "least_change_taken_as_resolved": "0.45 eV"}}}, "warnings": ["TiW is a small ordered cell, which stands for a crystal whose mixed atoms are usually disordered.", "Nothing tests how far the two crystals would react in time, or whether this interface could be grown. Other faces, endings or oxygen contents can give very different values."], "caution": "Some of these results are doubtful; see the notes after them.", "substrate": {"formula": "TiW", "space_group": "Fd-3m", "lattice_lengths_A": [6.341, 6.341, 6.341], "face": "(100)", "cells_in_the_ending": 1, "outer_planes_before_relaxing": "TiW, TiW at 1.6 Å", "on_the_relaxed_bare_face": "each element's outermost atom lies at a depth of 0.0 Å for Ti and 0.2 Å for W", "bare_work_function_eV": 3.84}, "film": {"formula": "TiSi2", "space_group": "Cmcm", "lattice_lengths_A": [3.522, 13.501, 3.563], "face": "(010)", "cells_in_the_ending": 1, "outer_planes_before_relaxing": "Si₂, Ti at 2.0 Å, Si at 2.6 Å", "on_the_relaxed_bare_face": "each element's outermost atom lies at a depth of 0.0 Å for Si and 2.9 Å for Ti", "note": "The lattice lengths are the unstrained crystal's, and the bare levels the strained film's.", "bare_work_function_eV": 4.92}, "fit": "8 cells of TiSi₂(010) on 5 of TiW(100), with [101] along [01-3], in 100.5 Å² and 176 atoms; the film is strained by +0.6% and −0.5% in the plane and +0.0% along its normal", "values": {"work_of_separation_J_per_m2": 3.83, "shortest_distance_across_A": 2.46, "contact_potential_eV": 1.08}, "standard_errors": {"work_of_separation_J_per_m2": 0.01, "shortest_distance_across_A": 0.02, "contact_potential_eV": 0.49}, "definitions": {"work_of_separation_J_per_m2": "The energy to part the interface into two relaxed slabs, with the film still strained.", "shortest_distance_across_A": "The shortest distance between an atom of the substrate and one of the film.", "contact_potential_eV": "The film's work function less the substrate's, on the bare faces that join.", "standard_errors": "Rough allowances for tied endings or joined cells, a field in a slab, charge in r²SCAN's bands or a semimetal's gap on the k-mesh. They aren't statistical, and leave out the method's own error."}, "search": ["the learned potential PET-MAD, with D3's dispersion, relaxed 40 placings of 3 pairs of endings, and has a work of separation of 4.44 J/m² for this one, against its own bare slabs", "TiW ends, before relaxing and in one cell of its face, in TiW, TiW at 1.6 Å", "TiSi₂ ends, before relaxing and in one cell of its face, in Si₂, Ti at 2.0 Å, Si at 2.6 Å", "TiW's indices are on its ordered cell's axes, and its (100) is the (100) face of its parent bcc"], "other_endings": ["with TiSi₂ ending in Ti, Si at 0.6 Å, Si at 2.2 Å, Ti at 2.8 Å, the search's own cells rank 0.25 J/m² behind in the same DFT, and that pair was taken no further", "with TiSi₂ ending in Si, Ti at 0.6 Å, Si₂ at 2.6 Å, the search's own cells rank 0.30 J/m² behind in the same DFT, and that pair was taken no further", "another pair of endings ties with the first, in this ranking or in the potential's alone, so its values could have come first"], "bonding": "shortest distance across 2.46 Å (Si–Ti, the film's atom first); contacts within 1.17 times their covalent radii and 0.7 Å of both atoms' shortest: Si–Ti 21.9 per nm² at 2.46–3.12 Å, Si–W 21.9 per nm² at 2.49–3.02 Å", "structure": {"cell_A": [[4.484, 8.968, 0.0], [-8.968, 4.484, 0.0], [0.0, 0.0, 38.4]], "symbols": "Ti W Ti W Ti W Ti W Ti W Ti W Ti W Ti W Ti W Ti W Ti W Ti W Ti W Ti W Ti W Ti W Ti W Ti W Ti W Ti W Ti W Ti W Ti W Ti W Ti W Ti W Ti W Ti W Ti W Ti W Ti W Ti W Ti W Ti W Ti W Ti W Ti W Ti W Ti W Ti W Ti Si Si Ti Si Si Ti Si Si Ti Si Si Ti Si Si Ti Si Si Ti Si Si Ti Si Si Ti Si Si Ti Si Si Ti Si Si Ti Si Si Ti Si Si Ti Si Si Ti Si Si Ti Si Si Ti Si Si Ti Si Si Ti Si Si Ti Si Si Ti Si Si Ti Si Si Ti Si Si Ti Si Si Ti Si Si Ti Si Si Ti Si Si Ti Si Si Ti Si Si Ti Si Si Ti Si Si Ti Si Si", "substrate_atoms": 80, "positions_from_the_learned_potential_A": [[-2.24, 4.48, 6.99], [-4.48, 6.73, 7.24], [-2.24, 6.72, 8.57], [-4.48, 4.48, 8.59], [-4.49, 6.73, 10.16], [-2.24, 4.48, 10.2], [-4.48, 4.48, 11.77], [-2.24, 6.73, 11.77], [-2.23, 4.49, 13.35], [-4.48, 6.73, 13.34], [-2.21, 6.7, 14.96], [-4.46, 4.51, 14.93], [-4.46, 6.79, 16.5], [-2.18, 4.47, 16.5], [-4.34, 4.76, 18.07], [-2.02, 6.52, 18.14], [-2.24, 8.97, 6.99], [-4.48, 11.21, 7.24], [-2.24, 11.21, 8.57], [-4.48, 8.97, 8.59], [-4.49, 11.21, 10.16], [-2.24, 8.97, 10.2], [-4.48, 8.97, 11.77], [-2.24, 11.21, 11.77], [-2.24, 8.96, 13.35], [-4.49, 11.21, 13.34], [-2.23, 11.21, 14.92], [-4.51, 8.96, 14.92], [-4.51, 11.19, 16.46], [-2.28, 8.91, 16.48], [-4.94, 9.02, 18.19], [-2.23, 11.16, 17.93], [-6.72, 4.48, 6.99], [-0.0, 2.24, 7.24], [-6.73, 6.72, 8.57], [-4.48, 13.45, 8.59], [-0.0, 2.24, 10.16], [-6.73, 4.48, 10.2], [-0.0, 0.0, 11.77], [-6.73, 6.73, 11.77], [-6.73, 4.48, 13.34], [0.0, 2.24, 13.35], [-6.73, 6.69, 14.93], [-8.96, 4.5, 14.94], [-0.01, 2.26, 16.52], [-6.69, 4.48, 16.5], [-4.37, 13.24, 18.17], [-6.76, 6.65, 18.12], [-6.72, 8.97, 6.99], [-0.0, 6.73, 7.24], [2.24, 6.72, 8.57], [0.0, 4.48, 8.59], [-0.0, 6.73, 10.16], [-6.73, 8.97, 10.2], [0.0, 4.48, 11.77], [2.24, 6.73, 11.77], [2.24, 4.49, 13.34], [0.0, 6.74, 13.34], [2.23, 6.8, 14.94], [0.02, 4.49, 14.93], [0.05, 6.75, 16.55], [2.22, 4.5, 16.4], [0.42, 4.59, 18.26], [2.28, 6.99, 18.11], [2.25, 8.97, 6.99], [-0.0, 11.21, 7.24], [-2.24, 2.24, 8.57], [0.0, 8.97, 8.59], [-0.0, 11.21, 10.16], [2.24, 8.97, 10.2], [-0.0, 8.97, 11.77], [-2.24, 2.24, 11.77], [2.24, 8.98, 13.34], [-4.48, 2.24, 13.34], [-2.24, 2.25, 14.97], [-0.02, 8.97, 14.93], [-4.49, 2.26, 16.49], [2.23, 9.06, 16.52], [-0.11, 8.98, 18.21], [-2.4, 2.31, 18.09], [-2.59, 9.65, 31.41], [-4.83, 10.78, 31.24], [-4.27, 9.09, 29.5], [-3.15, 11.34, 28.83], [-2.58, 9.65, 26.87], [-4.83, 10.78, 26.87], [-4.27, 9.1, 24.89], [-3.12, 11.34, 24.27], [-5.98, 8.54, 22.79], [-4.82, 10.81, 22.27], [-4.23, 9.06, 20.58], [-3.23, 11.54, 20.22], [-4.83, 5.17, 31.41], [-7.07, 6.29, 31.24], [-6.51, 4.61, 29.5], [-5.39, 6.85, 28.83], [-4.83, 5.17, 26.87], [-7.07, 6.29, 26.87], [-6.51, 4.61, 24.89], [-5.41, 6.83, 24.33], [-8.16, 4.08, 22.66], [-7.02, 6.31, 22.16], [-6.46, 4.42, 19.35], [-5.28, 6.93, 20.13], [-5.95, 8.53, 31.41], [0.78, 5.17, 31.24], [1.34, 3.49, 29.5], [2.46, 5.73, 28.83], [-5.95, 8.53, 26.87], [0.78, 5.17, 26.87], [1.34, 3.49, 24.89], [2.43, 5.74, 24.34], [-0.32, 2.91, 22.68], [0.75, 5.19, 22.02], [1.43, 3.43, 20.3], [2.58, 5.64, 20.18], [1.9, 7.41, 31.41], [-0.34, 8.53, 31.24], [0.22, 6.85, 29.5], [1.34, 9.09, 28.83], [1.9, 7.41, 26.87], [-0.34, 8.53, 26.87], [0.22, 6.85, 24.89], [1.31, 9.07, 24.28], [-1.43, 6.38, 22.64], [-0.29, 8.58, 21.9], [0.19, 6.86, 19.62], [1.66, 9.23, 19.89], [-3.71, 13.02, 31.41], [3.02, 9.65, 31.24], [3.58, 7.97, 29.5], [0.22, 1.25, 28.83], [-3.71, 13.02, 26.87], [3.02, 9.66, 26.87], [3.58, 7.97, 24.89], [0.22, 1.25, 24.3], [1.83, 7.38, 22.68], [2.97, 9.57, 22.23], [3.52, 7.86, 20.28], [-0.13, 2.12, 19.07], [-0.34, 2.93, 31.41], [-2.59, 4.05, 31.24], [-2.03, 2.37, 29.5], [-0.91, 4.61, 28.83], [-0.34, 2.93, 26.87], [-2.58, 4.05, 26.87], [-2.03, 2.37, 24.89], [-0.88, 4.63, 24.25], [0.78, 10.78, 22.73], [-2.56, 4.13, 22.23], [-1.91, 2.41, 20.57], [-1.12, 4.8, 20.14], [-1.47, 6.29, 31.41], [-3.71, 7.41, 31.24], [-3.15, 5.73, 29.5], [-2.03, 7.97, 28.83], [-1.46, 6.29, 26.87], [-3.71, 7.41, 26.87], [-3.15, 5.73, 24.89], [-2.0, 7.98, 24.31], [-4.86, 5.14, 22.69], [-3.78, 7.35, 22.31], [-3.22, 5.8, 20.26], [-2.51, 8.8, 19.04], [0.78, 10.78, 31.41], [-1.47, 11.9, 31.24], [-0.9, 10.22, 29.5], [-4.27, 3.49, 28.83], [0.78, 10.78, 26.87], [-1.46, 11.9, 26.87], [-0.91, 10.22, 24.89], [-4.28, 3.49, 24.32], [-2.54, 9.63, 22.67], [-1.44, 11.9, 22.11], [-0.94, 10.44, 20.11], [-4.05, 3.48, 20.14]], "relaxed_positions_A": [[-2.24, 4.48, 6.99], [-4.48, 6.73, 7.24], [-2.24, 6.72, 8.57], [-4.48, 4.48, 8.59], [-4.49, 6.73, 10.16], [-2.24, 4.48, 10.2], [-4.48, 4.48, 11.77], [-2.24, 6.73, 11.77], [-2.23, 4.48, 13.36], [-4.48, 6.71, 13.33], [-2.21, 6.68, 14.97], [-4.48, 4.49, 14.95], [-4.48, 6.78, 16.52], [-2.18, 4.45, 16.5], [-4.3, 4.74, 18.06], [-2.0, 6.51, 18.14], [-2.24, 8.97, 6.99], [-4.48, 11.21, 7.24], [-2.24, 11.21, 8.57], [-4.48, 8.97, 8.59], [-4.49, 11.21, 10.16], [-2.24, 8.97, 10.2], [-4.48, 8.97, 11.77], [-2.24, 11.21, 11.77], [-2.24, 8.95, 13.36], [-4.49, 11.21, 13.32], [-2.25, 11.2, 14.93], [-4.5, 8.94, 14.93], [-4.52, 11.18, 16.48], [-2.28, 8.89, 16.48], [-4.98, 9.0, 18.21], [-2.26, 11.12, 17.92], [-6.72, 4.48, 6.99], [-0.0, 2.24, 7.24], [-6.73, 6.72, 8.57], [-4.48, 13.45, 8.59], [-0.0, 2.24, 10.16], [-6.73, 4.48, 10.2], [0.0, 0.0, 11.77], [-6.73, 6.73, 11.77], [-6.73, 4.48, 13.34], [-0.01, 2.23, 13.33], [-6.74, 6.67, 14.91], [-8.96, 4.48, 14.95], [-0.02, 2.25, 16.52], [-6.7, 4.46, 16.49], [-4.35, 13.2, 18.17], [-6.75, 6.66, 18.08], [-6.72, 8.97, 6.99], [-0.0, 6.73, 7.24], [2.24, 6.72, 8.57], [0.0, 4.48, 8.59], [-0.0, 6.73, 10.16], [-6.73, 8.97, 10.2], [0.0, 4.48, 11.77], [2.24, 6.73, 11.77], [2.23, 4.49, 13.34], [-0.0, 6.73, 13.33], [2.22, 6.81, 14.95], [0.01, 4.49, 14.95], [0.07, 6.74, 16.57], [2.22, 4.48, 16.38], [0.43, 4.57, 18.27], [2.28, 6.96, 18.11], [2.25, 8.97, 6.99], [-0.0, 11.21, 7.24], [-2.24, 2.24, 8.57], [0.0, 8.97, 8.59], [-0.0, 11.21, 10.16], [2.24, 8.97, 10.2], [0.0, 8.97, 11.77], [-2.24, 2.24, 11.77], [2.24, 8.97, 13.35], [-4.48, 2.24, 13.33], [-2.26, 2.24, 14.97], [-0.01, 8.96, 14.94], [-4.51, 2.24, 16.51], [2.23, 9.04, 16.53], [-0.1, 8.97, 18.18], [-2.37, 2.27, 18.05], [-2.57, 9.69, 31.49], [-4.82, 10.81, 31.32], [-4.26, 9.13, 29.58], [-3.14, 11.37, 28.91], [-2.57, 9.69, 26.95], [-4.81, 10.81, 26.95], [-4.26, 9.13, 24.97], [-3.12, 11.37, 24.34], [-5.95, 8.58, 22.85], [-4.82, 10.83, 22.31], [-4.23, 9.07, 20.59], [-3.21, 11.6, 20.24], [-4.82, 5.2, 31.49], [-7.06, 6.32, 31.32], [-6.5, 4.64, 29.58], [-5.38, 6.88, 28.91], [-4.81, 5.2, 26.95], [-7.06, 6.32, 26.95], [-6.5, 4.64, 24.97], [-5.38, 6.86, 24.39], [-8.14, 4.11, 22.71], [-7.0, 6.36, 22.29], [-6.45, 4.42, 19.31], [-5.31, 6.91, 20.14], [-5.94, 8.57, 31.49], [0.79, 5.2, 31.32], [1.35, 3.52, 29.58], [2.47, 5.76, 28.91], [-5.93, 8.56, 26.95], [0.79, 5.2, 26.95], [1.35, 3.52, 24.97], [2.45, 5.78, 24.41], [-0.31, 2.94, 22.75], [0.78, 5.21, 22.13], [1.42, 3.4, 20.36], [2.55, 5.66, 20.21], [1.91, 7.44, 31.49], [-0.33, 8.57, 31.32], [0.23, 6.88, 29.58], [1.35, 9.13, 28.91], [1.91, 7.44, 26.95], [-0.33, 8.57, 26.95], [0.23, 6.88, 24.97], [1.33, 9.11, 24.36], [-1.44, 6.38, 22.69], [-0.29, 8.61, 22.06], [0.21, 6.88, 19.69], [1.61, 9.25, 19.96], [-3.7, 13.05, 31.49], [3.03, 9.69, 31.32], [3.59, 8.01, 29.58], [0.23, 1.28, 28.91], [-3.69, 13.05, 26.95], [3.03, 9.69, 26.95], [3.59, 8.01, 24.97], [0.23, 1.28, 24.37], [1.87, 7.42, 22.76], [2.99, 9.63, 22.26], [3.52, 7.87, 20.3], [-0.09, 2.08, 19.1], [-0.33, 2.96, 31.49], [-2.57, 4.08, 31.32], [-2.01, 2.4, 29.58], [-0.89, 4.64, 28.91], [-0.33, 2.96, 26.95], [-2.57, 4.08, 26.95], [-2.01, 2.4, 24.97], [-0.88, 4.66, 24.33], [0.8, 10.8, 22.8], [-2.55, 4.12, 22.28], [-1.93, 2.45, 20.52], [-1.08, 4.85, 20.2], [-1.45, 6.32, 31.49], [-3.69, 7.44, 31.32], [-3.13, 5.76, 29.58], [-2.01, 8.01, 28.91], [-1.45, 6.32, 26.95], [-3.69, 7.45, 26.95], [-3.14, 5.76, 24.97], [-2.0, 8.01, 24.37], [-4.85, 5.16, 22.75], [-3.77, 7.38, 22.35], [-3.2, 5.83, 20.28], [-2.52, 8.76, 19.06], [0.79, 10.81, 31.49], [-1.45, 11.93, 31.32], [-0.89, 10.25, 29.58], [-4.26, 3.52, 28.91], [0.79, 10.81, 26.95], [-1.45, 11.93, 26.95], [-0.89, 10.25, 24.97], [-4.26, 3.52, 24.39], [-2.56, 9.66, 22.73], [-1.43, 11.9, 22.18], [-0.97, 10.4, 20.12], [-4.11, 3.51, 20.17]], "largest_force_eV_per_A": 0.039}, "notes_on_the_results": {"warnings": ["The joined cell has rearranged, moving an atom of Si in TiSi₂ by 1.5 Å, and another search could end elsewhere.", "The crystals have begun to react or mix, and the values include that. These atoms have lost at least half of their shortest bonds to their own crystal, and are bonded to the other: 2 Si of TiSi₂ (from Ti to Ti).", "Alone, the slab of TiSi₂ has rearranged, moving an atom of Si by 2.1 Å. Its bare levels are that slab's, and the work is measured against it.", "The joined cell is the search's own, and wasn't started again from the lower bare film, so it may not be the lowest. A lower one would have a higher work, and could have another line-up and dipole.", "The comparison with measurements had each search's own bare slabs and joined cell, so it doesn't test a work that is found this way."]}, "run_times": ["structure search with the learned potential PET-MAD and D3 (176 atoms): 375 s on 16 vCPUs (AMD EPYC).", "r²SCAN+rVV10 relaxation of a slab in our DFT code, 7 runs (80 to 176 atoms): 62 to 654 s each on 16 vCPUs (AMD EPYC).", "r²SCAN+rVV10 single point of a slab in our DFT code, 3 runs (176 atoms): 187 to 233 s each on 60 vCPUs (AMD EPYC).", "r²SCAN+rVV10 single point of a slab in our DFT code, 4 runs (80 to 96 atoms): 67 to 157 s each on 16 vCPUs (AMD EPYC).", "r²SCAN+rVV10 relaxation of the film that starts from the table's slab in our DFT code (96 atoms): 51 s on 16 vCPUs (Intel Xeon).", "r²SCAN+rVV10 single point of the film that starts from the table's slab in our DFT code (96 atoms): 65 s on 16 vCPUs (Intel Xeon)."]}